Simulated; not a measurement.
{"formula": "Ca2ScRh4As3", "space_group": "P-4m2", "property": "relaxed structure and formation energy", "method": {"name": "r²SCAN", "program": "dft", "known_error": "On compounds other than oxides and halides in our tests, it missed measured formation enthalpies by 0.06 eV per atom and volumes by 1.6% on average. Its competing phases and elements may have used any of our builds. Put on one zero, their energies agreed within 0.13 meV per atom in nine of ten, but about one magnetic run in fifty ended in another state."}, "notes": ["A learned potential took the relaxation's first steps, and DFT finished it. No distortion of lower symmetry was looked for, except any that an order of spins or orbitals brings, so the crystal may be unstable against one.", "The hull is built from a list of measured and predicted phases of these elements, in the same method. Most of those were relaxed by a learned potential and then loosely by DFT, which in a few left the potential's cell as it was.", "In our tests the cohesive energies of 22 transition metals missed by 0.4 eV per atom on average, and a compound carries its elements' errors in proportion.", "The states at the Fermi level are averaged over about 0.1 eV.", "A label such as Rh1 counts that element's sites, in the structure's order.", "Our list of phases has no other structure of this formula, so none was compared."], "structure": {"cell": {"a": 4.063, "c": 10.961}, "sites": [["Ca", "2g", 0, 0.5, 0.2643], ["Sc", "1a", 0, 0, 0], ["Rh", "1c", 0.5, 0.5, 0.5], ["Rh", "1d", 0, 0, 0.5], ["Rh", "2g", 0, 0.5, 0.8501], ["As", "1b", 0.5, 0.5, 0], ["As", "2g", 0, 0.5, 0.6309]], "relaxed_in": "r²SCAN", "before_relaxation": {"source": "a calculated one from the Alexandria database", "space_group": "P-4m2", "cell": {"a": 4.087, "c": 11.085}, "sites": [["Ca", "2g", 0, 0.5, 0.2643], ["Sc", "1a", 0, 0, 0], ["Rh", "1c", 0.5, 0.5, 0.5], ["Rh", "1d", 0, 0, 0.5], ["Rh", "2g", 0, 0.5, 0.8501], ["As", "1b", 0.5, 0.5, 0], ["As", "2g", 0, 0.5, 0.6313]]}}, "values": {"formation_energy_eV_per_atom": -0.967, "energy_above_hull_meV_per_atom": 39, "cohesive_energy_eV_per_atom": 4.82, "band_gap_eV": 0.0, "states_at_fermi_level_per_eV_per_atom": 0.44, "unenhanced_sommerfeld_coefficient_mJ_per_K2_per_mol_of_atoms": 1.03, "density_g_per_cm3": 6.99, "volume_Å3_per_atom": 18.09, "magnetic_order": "none", "dimensions_of_bonding": 3, "is_polar": false, "nearest_neighbours_Å": {"Rh–As": 2.4, "Sc–Rh": 2.61, "Ca–As": 3.09}, "neighbours": {"Ca": "6 As (4 at 3.09 and 2 at 3.54 Å), 8 Rh (4 at 3.13 and 4 at 3.29 Å) and 2 Sc at 3.54 Å [CaAs₆ trigonal prism; 1 more As at 4.02 Å]", "Sc": "4 Rh at 2.61 Å and 4 As at 2.87 Å", "Rh1 and Rh2": "4 As at 2.49 Å and 4 Rh at 2.87 Å [RhAs₄ tetrahedron]", "Rh3": "3 As (1 at 2.40 and 2 at 2.61 Å) and 2 Sc at 2.61 Å [RhAs₃, flat, with angles of 102 and 129°]", "As1": "4 Rh at 2.61 Å, 4 Sc at 2.87 Å and 4 Ca at 3.54 Å", "As2": "5 Rh (1 at 2.40 and 4 at 2.49 Å) and 4 Ca at 3.09 Å"}, "lowest_mixture_of_other_formulas": [{"formula": "Ca5Rh19As12", "space_group": "P-62m", "share_of_atoms": 0.4, "formation_energy_eV_per_atom": -0.804, "structure_is_by_analogy": true}, {"formula": "Ca3As2", "space_group": "Pnma", "share_of_atoms": 0.241, "formation_energy_eV_per_atom": -1.376, "structure_is_from": "our own calculations"}, {"formula": "Sc2Rh5As", "space_group": "Pbam", "share_of_atoms": 0.237, "formation_energy_eV_per_atom": -0.863, "structure_is_from": "Alexandria"}, {"formula": "ScRhAs", "space_group": "P-62m", "share_of_atoms": 0.122, "formation_energy_eV_per_atom": -1.21, "structure_is_from": "OQMD"}], "energy_above_that_mixture_meV_per_atom": 39}, "notes_on_the_results": {"notes": ["Through its 6 As, Ca shares faces with 2 Ca, edges with 2 Ca, 2 Sc and 9 Rh, and corners with 8 Ca (Ca–As–Ca 132 to 136°), 4 Sc and 10 Rh. Through its 4 As, Sc shares edges with 4 Ca, 4 Sc and 4 Rh, and corners with 8 Ca, 4 Sc (Sc–As–Sc 180°) and 8 Rh. Through their 4 As, Rh1 and Rh2 each share edges with 4 Ca and 4 Rh, and corners with 8 Ca and 8 Rh (Rh–As–Rh 110 to 125°). Through its 3 As, Rh3 shares edges with 5 Ca and 2 Sc, and corners with 2 Ca, 4 Sc and 10 Rh (Rh–As–Rh 102 to 125°).", "The formation energy is relative to fcc Ca, hcp Sc (ferromagnetic in r²SCAN, unlike the real metal; the moments lower that metal by about 40 meV per Sc atom), fcc Rh and black As (not its usual form).", "No lower state came from starting with parallel spins."]}, "run_times": {"relaxation_and_ground_state": ["The learned potential PET-MAD, first guess at the structure, which DFT may not use (10 atoms): 10 s on 4 vCPUs (Intel Xeon).", "r²SCAN single point, 5 runs (10 atoms): from 16 s (196 k-points, light settings) to 29 s (196 k-points, spin-polarised, light settings) on 4 vCPUs (AMD EPYC), summing to 2.0 min.", "r²SCAN relaxation (10 atoms, 200 k-points, 6 steps): 38 s on 4 vCPUs (AMD EPYC).", "r²SCAN single point with band energies (10 atoms, 256 k-points, bands at 126 k-points): 16 s on 16 vCPUs (AMD EPYC).", "Together these used 15 vCPU-minutes."]}}